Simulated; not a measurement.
{"formula": "RbBa(CO3)2", "space_group": "C2/c", "property": "relaxed structure and formation energy", "method": {"name": "r²SCAN", "program": "dft", "known_error": "On oxides and halides in our tests, it missed measured formation enthalpies by 0.07 eV per atom and volumes by 1% on average. Its competing phases and elements may have used any of our builds. Put on one zero, their energies agreed within 0.13 meV per atom in nine of ten, but about one magnetic run in fifty ended in another state."}, "notes": ["A learned potential took the relaxation's first steps, and DFT finished it. No distortion of lower symmetry was looked for, except any that an order of spins or orbitals brings, so the crystal may be unstable against one.", "The hull is built from a list of measured and predicted phases of these elements, in the same method. Most of those were relaxed by a learned potential and then loosely by DFT, which in a few left the potential's cell as it was.", "The states at the Fermi level are averaged over about 0.1 eV.", "A label such as O1 counts that element's sites, in the structure's order.", "The formation energy is relative to bcc Rb, bcc Ba, graphite and O₂ molecules.", "Our list of phases has no other structure of this formula, so none was compared.", "r²SCAN can give a metal moments that are too large, or that the real one lacks, and can choose the wrong order."], "caution": "Some of these results are doubtful; see the notes after them.", "structure": {"cell": {"a": 9.313, "b": 10.649, "c": 7.632, "beta": 113.34}, "sites": [["Rb", "4e", 0, 0.1376, 0.25], ["Ba", "4e", 0, 0.6114, 0.25], ["C", "8f", 0.2407, 0.3851, 0.2764], ["O", "8f", 0.1082, 0.3858, 0.133], ["O", "8f", 0.1782, 0.2151, 0.6789], ["O", "8f", 0.2119, 0.0152, 0.6248]], "relaxed_in": "r²SCAN", "before_relaxation": {"source": "a calculated one from the Alexandria database", "space_group": "C2/c", "cell": {"a": 9.403, "b": 10.865, "c": 7.77, "beta": 112.9}, "sites": [["Rb", "4e", 0, 0.1356, 0.25], ["Ba", "4e", 0, 0.608, 0.25], ["C", "8f", 0.2411, 0.3825, 0.2696], ["O", "8f", 0.1086, 0.3844, 0.1291], ["O", "8f", 0.1792, 0.2173, 0.6877], ["O", "8f", 0.2108, 0.019, 0.6321]]}}, "values": {"formation_energy_eV_per_atom": -1.943, "energy_above_hull_meV_per_atom": 73, "cohesive_energy_eV_per_atom": 5.45, "band_gap_eV": 0.0, "states_at_fermi_level_per_eV_per_atom": 0.53, "unenhanced_sommerfeld_coefficient_mJ_per_K2_per_mol_of_atoms": 1.25, "density_g_per_cm3": 3.28, "volume_Å3_per_atom": 17.37, "magnetic_order": "ferromagnetic", "kind_of_order_is_decided_in_this_method": false, "net_moment_μB_per_formula_unit": 1.0, "dimensions_of_bonding": 3, "is_polar": false, "nearest_neighbours_Å": {"C–O": 1.27, "Ba–O": 2.68, "Rb–O": 2.99}, "neighbours": {"Rb": "10 O at 2.99 to 3.23 Å", "Ba": "8 O at 2.68 to 2.88 Å", "C": "3 O (1 at 1.27 and 2 at 1.28 Å)", "O1": "1 C at 1.28 Å, 2 Ba at 2.69 and 2.88 Å and 1 Rb at 3.08 Å", "O2": "1 C at 1.27 Å, 1 Ba at 2.68 Å and 2 Rb at 3.14 and 3.23 Å", "O3": "1 C at 1.28 Å, 1 Ba at 2.81 Å and 2 Rb at 2.99 and 3.05 Å"}, "shortest_distances_of_other_pairs_Å": {"Rb–C": 3.41}, "lowest_mixture_of_other_formulas": [{"formula": "BaCO3", "space_group": "Pnma", "share_of_atoms": 0.5, "formation_energy_eV_per_atom": -2.45, "structure_is_from": "the Materials Project"}, {"formula": "Rb2C2O5", "space_group": "P2_1", "share_of_atoms": 0.45, "formation_energy_eV_per_atom": -1.755, "structure_is_from": "our own calculations"}, {"formula": "O2", "space_group": "C2/m", "share_of_atoms": 0.05, "formation_energy_eV_per_atom": -0.028, "structure_is_from": "the Materials Project"}], "energy_above_that_mixture_meV_per_atom": 73}, "notes_on_the_results": {"notes": ["Through its 8 O, Ba shares edges with 2 Ba and 2 C, and corners with 4 C. Through its 3 O, C shares an edge with 1 Ba, and corners with 2 Ba. That count leaves out Rb.", "The magnetic order is undecided, since a rougher run with opposed spins, which are slight within the atomic spheres, ended near or below parallel spins and wasn't followed up.", "The crystal's carriers and moments are those of holes in its anions' p bands. A functional without exact exchange spreads such holes too far, and so can a hybrid on the same symmetric structure. A real crystal would probably trap them, on single anions or in bonds between two, and not be a magnetic metal."]}, "run_times": {"relaxation_and_ground_state": ["The learned potential PET-MAD, first guess at the structure, which DFT may not use (20 atoms): 13 s on 4 vCPUs (AMD EPYC).", "r²SCAN single point, 2 runs (20 atoms): 13 s (36 k-points, spin-polarised) and 17 s (60 k-points, light settings) on 4 vCPUs.", "r²SCAN single point, 13 runs (20 atoms): from 5 s (60 k-points, spin-polarised, light settings) to 27 s (294 k-points) on 16 vCPUs, summing to 3.2 min.", "r²SCAN relaxation, 3 runs (20 atoms): from 8 s (120 k-points, 5 steps) to 41 s (294 k-points, 5 steps) on 16 vCPUs, summing to 71 s.", "r²SCAN single point with band energies, 2 runs (20 atoms, 294 k-points, spin-polarised): 15 s (bands at 10 k-points) and 55 s (bands at 216 k-points) on 16 vCPUs.", "Together these used 91 vCPU-minutes."]}}